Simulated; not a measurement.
{"formula": "Cu2SiTe2Se", "space_group": "Cmc2_1", "property": "Seebeck coefficient against doping and temperature", "of": {"carriers": "electrons"}, "method": {"name": "Boltzmann equation at a constant relaxation time, on HSE06's bands with spin–orbit coupling, as our own script fitted them to its levels and r²SCAN's", "program": "The DFT code and BoltzTraP2 26.3.1", "known_error": "In our tests on 16 doped crystals with gaps under 1 eV in r²SCAN, it missed 66 measured coefficients by 20 μV/K in the median, and nine in ten by under 70."}, "notes": ["BoltzTraP2 interpolated the bands from 318 k-points that symmetry leaves distinct, and misses further points near the edges by about 2 meV.", "Each mass is that of one parabolic band with as many electrons and the same conductivity or Seebeck coefficient. Those are of the electrons alone, and count the undoped crystal's own among them.", "The values without an axis are for grains of all orientations side by side.", "While one sign of carrier conducts, the coefficient depends on how the relaxation time changes with energy, and not on its length. The second set of values has scattering in proportion to the density of states, which in doped crystals missed measurements by more, nearly always falling short, and sometimes had the wrong sign.", "The highest power factor is sought among the dopings of 10¹⁷ to 10²¹ per cm³ that give the coefficient the carriers' own sign, and leave the Fermi level within 0.5 eV of the gap.", "Doping only moves the Fermi level in the static crystal's bands, which is crude at 10²¹ per cm³. Phonon drag and polarons are left out, and whether the crystal can be so doped or so heated isn't calculated.", "The remaining notes are on the crystal's structure and ground state.", "r²SCAN puts Cu's and Ag's filled d levels too high, so such a compound's gap is typically 0.6 to 1.1 eV too narrow, and can close."], "caution": "Some of these results are doubtful; see the notes after them.", "values": {"net_doping_per_cm3": [1e+18, 1e+19, 1e+20, 1e+21], "seebeck_coefficient_microvolt_per_K": {"300 K": [-503, -308, -137, -40], "600 K": [-605, -408, -220, -74], "900 K": [-492, -463, -272, -104]}, "seebeck_coefficient_with_scattering_by_density_of_states_microvolt_per_K": {"300 K": [-428, -237, -84, -2], "600 K": [-530, -334, -150, -15], "900 K": [-471, -389, -199, -39]}, "seebeck_coefficient_by_axis_microvolt_per_K": {"a": {"300 K": [-506, -310, -134, -28], "600 K": [-598, -400, -210, -59], "900 K": [-510, -450, -258, -88]}, "b": {"300 K": [-501, -307, -136, -44], "600 K": [-606, -409, -221, -76], "900 K": [-471, -463, -272, -100]}, "c": {"300 K": [-503, -309, -138, -44], "600 K": [-609, -412, -224, -80], "900 K": [-496, -470, -280, -113]}}, "conductivity_over_relaxation_time_1e18_per_ohm_m_s": {"300 K": [0.059, 0.59, 5.5, 38], "600 K": [0.051, 0.5, 4.8, 34], "900 K": [0.056, 0.42, 4.0, 29]}, "conductivity_over_relaxation_time_by_axis_1e18_per_ohm_m_s": {"a": {"300 K": [0.048, 0.47, 4.5, 26], "600 K": [0.04, 0.4, 3.8, 23], "900 K": [0.042, 0.31, 3.0, 20]}, "b": {"300 K": [0.053, 0.53, 4.9, 35], "600 K": [0.046, 0.45, 4.3, 32], "900 K": [0.052, 0.38, 3.6, 27]}, "c": {"300 K": [0.076, 0.75, 7.1, 52], "600 K": [0.066, 0.66, 6.3, 47], "900 K": [0.076, 0.56, 5.4, 42]}}, "undoped_seebeck_coefficient_microvolt_per_K": {"600 K": -219, "900 K": -129}, "undoped_seebeck_coefficient_with_scattering_by_density_of_states_microvolt_per_K": {"600 K": -357, "900 K": -219}, "undoped_seebeck_coefficient_by_axis_microvolt_per_K": {"a": {"600 K": -319, "900 K": -206}, "b": {"600 K": -148, "900 K": -78}, "c": {"600 K": -215, "900 K": -126}}, "undoped_conductivity_over_relaxation_time_1e18_per_ohm_m_s": {"600 K": 0.0009, "900 K": 0.035}, "undoped_conductivity_over_relaxation_time_by_axis_1e18_per_ohm_m_s": {"a": {"600 K": 0.00066, "900 K": 0.024}, "b": {"600 K": 0.00086, "900 K": 0.034}, "c": {"600 K": 0.0012, "900 K": 0.048}}, "undoped_carriers_of_each_sign_per_cm3": {"600 K": 1.1e+16, "900 K": 5.1e+17}, "fermi_level_above_the_conduction_band_bottom_eV": {"300 K": [-0.08, -0.02, 0.06, 0.25], "600 K": [-0.23, -0.11, 0.02, 0.23], "900 K": [-0.39, -0.23, -0.04, 0.2]}, "conductivity_mass_in_electron_masses": {"300 K": [0.48, 0.48, 0.51, 0.75], "600 K": [0.56, 0.56, 0.59, 0.83], "900 K": [0.68, 0.68, 0.71, 0.96]}, "seebeck_mass_in_electron_masses": {"300 K": [1.1, 1.1, 1.2, 1.3], "600 K": [1.2, 1.2, 1.2, 1.3], "900 K": [1.2, 1.2, 1.3, 1.2]}, "highest_power_factor_over_relaxation_time_1e10_W_per_m_K2_s": {"300 K": 10, "600 K": 27, "900 K": 39}, "doping_at_that_power_factor_per_cm3": {"300 K": 1e+20, "600 K": 3e+20, "900 K": 4e+20}, "seebeck_coefficient_at_that_power_factor_microvolt_per_K": {"300 K": -130, "600 K": -146, "900 K": -166}, "gap_of_these_bands_eV": 0.94}, "structure": {"cell": {"a": 12.328, "b": 7.022, "c": 6.695}, "sites": [["Cu", "8b", 0.1559, 0.1746, 0], ["Si", "4a", 0, 0.3454, 0.4967], ["Te", "8b", 0.1651, 0.1727, 0.3803], ["Se", "4a", 0, 0.34, 0.8654]], "relaxed_in": "r²SCAN", "starting_structure": "a calculated one from the Alexandria database"}, "ground_state": {"method": "r²SCAN", "program": "dft", "energy_above_hull_meV_per_atom": 65, "magnetic_order": "none"}, "notes_on_the_results": {"notes": ["The bands are r²SCAN's, corrected by a fit to HSE06's own levels at 50 k-points. Near the edges the fit misses a point that is left out of it by about 10 meV, on average.", "The bands have a gap of 0.94 eV, against a gap of 0.48 eV in r²SCAN with spin–orbit coupling.", "Within 0.3 eV of their bottom, the conduction bands have minima at a point near k = (1, 0.33, 0.25) (4 valleys, in one spin–orbit branch), at a point near k = (0.02, 0.65, 0.25) (4 valleys, in one spin–orbit branch, 0.02 eV higher) and at Γ (one valley, 0.16 eV higher). Here k is in the reciprocal axes of the conventional cell. Valleys with a barrier of under 15 meV between them count as one. Where the coupling parts the spins, a valley that is named for a point may lie beside it.", "The undoped crystal's own electrons and holes change the coefficient by 10 μV/K or more up to 10¹⁸ per cm³ at 900 K, and the second set's often at heavier doping and lower temperature too. Those values hang on the gap, and on giving electrons and holes the same relaxation time.", "The undoped values hang on the gap, and the coefficient above all on the assumption that electrons and holes have the same relaxation time. At 600 K they hold only for a perfect crystal, since a real one's defects can outnumber so few carriers. At 300 K the gap is too wide for the sums to give them."]}, "run_times": {"this_property": ["r²SCAN+SOC single point with band energies, 9 runs (12 atoms, 72 k-points): from 24 s (bands at 8 k-points) to 80 s (bands at 72 k-points) on 16 vCPUs (AMD EPYC), summing to 7.0 min.", "Gaussian-process model of a hybrid's correction to the bands, 4 runs: 2 s each on 4 vCPUs (AMD EPYC), summing to 8 s.", "HSE06+SOC single point with band energies, 7 runs (12 atoms, 3×3×3 k-mesh, bands at 6 k-points, light settings): 1.9 to 2.1 min each on 32 vCPUs (AMD EPYC), summing to 14 min.", "BoltzTraP2, band interpolation and Boltzmann transport (12 atoms, 16 bands, 318 irreducible k-points): 11 s on 4 vCPUs (AMD EPYC).", "BoltzTraP2, band interpolation and search for valleys (12 atoms, 16 bands, 318 irreducible k-points): 7 s on 4 vCPUs (AMD EPYC).", "Together these used 9.4 vCPU-hours."]}}